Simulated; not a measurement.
{"formula": "GaNb3O9", "space_group": "Pmc2_1", "property": "orbital make-up of the electronic states", "method": {"name": "r²SCAN, with Löwdin's projections of the states", "program": "our DFT code", "known_error": "In our tests on 61 crystals, our DFT code and VASP agreed within 0.05 eV on a centre and 1 point on a share nine times in ten, but another choice of orbitals often changes a share by 10 to 60% of itself, and typically moves a centre by 0.1 eV, or by 0.3 for an early metal's d and 0.7 for a metal's p."}, "notes": ["Our DFT code projects the states on free atoms' orbitals, made orthogonal by Löwdin's method, and our own script averages over energy, so counts and shares are approximate.", "A shell's centre is the mean energy of the middle 80% of its filled states, over all its element's atoms, and its marks are the means around their 10% and 90% points. Its count includes its share of the bonds, so a formally empty shell has one too.", "What a shell has below the lowest energy that is counted, as in the 2s bands of N, O and F, is left out, so its count can be short.", "Energies are from the valence-band top, and states are counted down to −12 eV, or −17 for Ga 4s. A shell may have gaps between its marks, so its centre is a mean and needn't be a level. Weight in a distant band can pull a mark far out, and the centre too.", "The shares of the highest filled and the lowest empty state are means over any states that are degenerate with them. Those within 0.3 eV can differ, since a flatter band nearby can outweigh that state.", "The rest of the states lies in shells that aren't named, such as most elements' outer s, or in no orbital, as between the atoms. Most metals' empty p shells aren't projected on, so their neighbours' counts and shares take in part of that weight.", "The remaining notes are on the crystal's structure and ground state.", "In a wide-gap oxide of Ti, V, Nb, Ta, Mo or W, the gap in r²SCAN is typically 0 to 15% below the measured edge of absorption, by our tests."], "values": {"filled_shells": {"Ga 4s": {"electrons_per_atom": 0.5, "centre_eV": -5.65, "lower_mark_eV": -6.4, "upper_mark_eV": -3.2}, "Ga 4p": {"electrons_per_atom": 0.7, "centre_eV": -3.65, "lower_mark_eV": -4.9, "upper_mark_eV": -1.7}, "Nb 4d": {"electrons_per_atom": 2.5, "centre_eV": -3.43, "lower_mark_eV": -5.0, "upper_mark_eV": -1.3}, "O 2p": {"electrons_per_atom": 4.8, "centre_eV": -2.23, "lower_mark_eV": -4.6, "upper_mark_eV": -0.4}}, "shares_within_0.3_eV_of_the_valence_band_top_percent": {"O 2p": 96, "Nb 4d": 2, "the rest": 2}, "shares_within_0.3_eV_of_the_conduction_band_bottom_percent": {"Nb 4d": 89, "O 2p": 8, "Ga 4s": 1, "the rest": 2}, "shares_of_the_highest_filled_state_percent": {"O 2p": 98, "Nb 4d": 1, "the rest": 1}, "shares_of_the_lowest_empty_state_percent": {"Nb 4d": 85, "O 2p": 7, "Ga 4s": 4, "the rest": 4}}, "structure": {"cell": {"a": 8.649, "b": 4.851, "c": 7.482}, "sites": [["Ga", "2a", 0, 0.0274, 0], ["Nb", "2b", 0.5, 0.0114, 0.1856], ["Nb", "4c", 0.1914, 0.488, 0.7612], ["O", "2a", 0, 0.2435, 0.3108], ["O", "2a", 0, 0.2571, 0.6676], ["O", "2b", 0.5, 0.1556, 0.9682], ["O", "4c", 0.1582, 0.3023, 0.9905], ["O", "4c", 0.3234, 0.2374, 0.6535], ["O", "4c", 0.3394, 0.2557, 0.3012]], "relaxed_in": "r²SCAN", "starting_structure": "a calculated one from the Open Quantum Materials Database"}, "ground_state": {"method": "r²SCAN", "program": "our DFT code", "energy_above_hull_meV_per_atom": 90, "magnetic_order": "none"}, "notes_on_the_results": {"notes": ["The remaining notes are on the crystal's structure and ground state.", "The crystal's relaxation began in space group P2_1 with 26 atoms in the primitive cell, and ended within 0.03 Å of the higher symmetry of space group Pmc2_1."]}, "run_times": {"this_property": ["Our DFT code, r²SCAN single point with density of states (26 atoms, 60 k-points, 672-point k-mesh for the density of states): 1.8 min on 16 vCPUs (AMD EPYC)."]}}